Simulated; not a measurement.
{"formula": "Ti5Nb5Sn6", "space_group": "Amm2", "property": "Mössbauer parameters", "of": {"nucleus": "119Sn"}, "method": {"name": "r²SCAN", "program": "dft", "known_error": "In our tests its isomer shifts missed 27 measured ones by 0.12 mm/s on average, and its splittings were typically a quarter off, and too large for tin(II)."}, "notes": ["The parameters are for atoms at rest. Velocities are for the γ ray of 23.87 keV. The splitting has the sign of eQVzz, for the excited level's tabulated quadrupole moment Q of −132 mb (Stone, IAEA, INDC(NDS)-0833, 2021). A site's number counts its element's sites in the structure's order.", "The isomer shift is against CaSnO₃ or SnO₂, from the density at the nucleus by a straight line that is fitted to the measured shifts of 27 sites. How well it ranks similar crystals hasn't been tested.", "Spin–orbit coupling is left out, which can move the gradients at and beside Sn. In our tests it moved some heavy elements' by next to nothing, and Bi's in Bi₂Se₃ by over half."], "values": {"sites": {"Sn1": {"isomer_shift_mm_per_s": 1.65, "quadrupole_splitting_mm_per_s": -1.56, "Vzz_1e21_V_per_m2": 17.4, "asymmetry": 0.72, "Vzz_axis": "along a"}, "Sn2": {"isomer_shift_mm_per_s": 1.66, "quadrupole_splitting_mm_per_s": 1.23, "Vzz_1e21_V_per_m2": -14.4, "asymmetry": 0.45, "Vzz_axis": "along b"}, "Sn3": {"isomer_shift_mm_per_s": 1.64, "quadrupole_splitting_mm_per_s": -1.32, "Vzz_1e21_V_per_m2": 14.9, "asymmetry": 0.63, "Vzz_axis": "along a"}, "Sn4": {"isomer_shift_mm_per_s": 1.63, "quadrupole_splitting_mm_per_s": 1.11, "Vzz_1e21_V_per_m2": -13.2, "asymmetry": 0.23, "Vzz_axis": "at 33° to its shortest bond (to Ti)"}}, "mean_isomer_shift_mm_per_s": 1.64}, "structure": {"cell": {"a": 5.353, "b": 14.087, "c": 8.116}, "sites": [["Ti", "2a", 0, 0, 0], ["Ti", "8f", 0.2456, 0.1677, 0.2529], ["Nb", "2b", 0.5, 0, 0.5513], ["Nb", "4d", 0, 0.1271, 0.6223], ["Nb", "4e", 0.5, 0.1022, 0.852], ["Sn", "2a", 0, 0, 0.3576], ["Sn", "2b", 0.5, 0, 0.158], ["Sn", "4d", 0, 0.192, 0.9467], ["Sn", "4e", 0.5, 0.2046, 0.547]], "relaxed_in": "r²SCAN", "starting_structure": "a calculated one from the Alexandria database"}, "ground_state": {"method": "r²SCAN", "program": "dft", "energy_above_hull_meV_per_atom": 54, "magnetic_order": "none"}, "notes_on_the_results": {"notes": ["By Löwdin's projections, Sn1's valence shell holds 1.30 s and 3.14 p electrons, of which the p orbital along the axis of Vzz holds 0.93 electrons, and the two across it 1.10 each on average; Sn2's valence shell holds 1.33 s and 3.16 p electrons, of which the p orbital along the axis of Vzz holds 1.15 electrons, and the two across it 1.00 each on average; Sn3's valence shell holds 1.30 s and 3.15 p electrons, of which the p orbital along the axis of Vzz holds 0.96 electrons, and the two across it 1.10 each on average. These counts move charge from anions to cations, so they compare only between sites with like neighbours, and to about 0.03 electron. In our tests an imbalance of under 0.2 electron followed the gradient poorly. In a few test crystals an s electron was worth about +3.6 mm/s of shift, and a p electron −0.4."]}, "run_times": {"this_property": ["r²SCAN single point with electric field gradients, 2 runs (16 atoms): 18 s (288 k-points) and 31 s (648 k-points) on 16 vCPUs (AMD EPYC).", "r²SCAN single point (16 atoms, 288 k-points): 34 s on 16 vCPUs (AMD EPYC).", "Together these used 22 vCPU-minutes."]}}